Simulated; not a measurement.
{"formula": "BiTe", "space_group": "P-3m1", "property": "optical response and colour of a metal", "method": {"name": "r²SCAN+rVV10", "program": "dft", "known_error": "In our tests on 21 metals, its reflectance near 633 nm missed the measured one by 4 percentage points in the median, but by 19 to 28 in copper, TiN and AuAl₂, and in an earlier test by 38 in VN."}, "notes": ["The spectrum is that of independent particles, without local fields or spin–orbit coupling. The free electrons' damping isn't calculated, but taken as 0.1 eV. The transitions between bands are smeared by 0.1 eV, and their lifetimes, which would smooth peaks and dips, are left out.", "A reflectance is a flat surface's at normal incidence, and the colour is that of its mirror reflection in daylight. They and ε are means over polarisations. The film is free-standing and has that mean ε, and the sunlight is AM1.5G. The sphere is far smaller than the wavelength, and a value for a range is a mean over photon energy.", "Local fields would change ε most for light polarised perpendicular to its layers."], "caution": "Some of these results are doubtful; see the notes after them.", "structure": {"cell": {"a": 4.422, "c": 24.748}, "sites": [["Bi", "2c", 0, 0, 0.1278], ["Bi", "2d", "1/3", "2/3", 0.2911], ["Bi", "2d", "1/3", "2/3", 0.5335], ["Te", "2c", 0, 0, 0.3604], ["Te", "2d", "1/3", "2/3", 0.0593], ["Te", "2d", "1/3", "2/3", 0.7902]], "relaxed_in": "r²SCAN+rVV10", "starting_structure": "a measured one from the Crystallography Open Database"}, "values": {"unscreened_plasma_energy_of_free_electrons_eV": null, "polarisation_of_plasmon_and_onset": "none, as they are those of the mean ε", "lowest_plasmon_eV": null, "interband_onset_eV": null, "reflectance_percent": {"450 nm": 75, "550 nm": 71, "633 nm": 66, "650 nm": 65}, "permittivity_at_633_nm": {"ε1": 17, "ε2": 55}, "interband_ε2": {"0.5 eV": 19, "0.75 eV": 17, "1 eV": 20, "1.25 eV": 24, "1.5 eV": 31, "2 eV": 54, "3 eV": 16, "5 eV": 2.2}, "colour_CIELAB": {"L*": 87, "a*": -1, "b*": -4, "C*": 4}, "sunlight_absorbed_by_an_opaque_piece_percent": 37, "daylight_through_a_10_nm_film_percent": 6, "width_of_hyperbolic_range_eV": 0.0, "absorption_of_a_small_sphere_in_water_um2_per_um3": {"400 to 700 nm": 6.4, "700 to 1350 nm": 1.7}, "mean_interband_ε2_from_800_to_2500_nm": 22}, "ground_state": {"method": "r²SCAN+rVV10", "program": "dft", "energy_above_hull_meV_per_atom": 3, "magnetic_order": "none"}, "notes_on_the_results": {"notes": ["In this method it is a semimetal, whose few free carriers depend on how the Fermi level is smeared. Their plasma energy comes out about 0.3 eV (0.4 across c and 0.2 along c), which is too rough to count as a value, and the plasmon gets none either.", "Up to 8 eV, the mean ε₂ of the transitions between bands has local peaks of 56 at 2.1 eV and 5.8 at 7.2 eV. It is already over 1 at 0.3 eV, the lowest energy that is looked at, so no onset is given.", "At 633 nm, depending on the polarisation, it reflects 68% across c and 62% along c, a contrast of 6 points.", "Between 0.5 and 5 eV, a small sphere of it in water absorbs with its most prominent peak at 4.94 eV, where its cross-section for each volume is 232 μm² per μm³ and ε is −3.7 + 1.9i for the polarisation that absorbs most. The sphere's plasmon needs ε₁ near −3.5 and a small ε₂.", "From 7.16 eV to 7.45 eV, ε₁ is negative for one polarisation and positive for another, and that is the widest of several such stretches. But to count as hyperbolic it has to be larger in size than ε₂ in both, and no such range is 0.05 eV wide. Within that stretch it comes nearest at 7.24 eV, where ε is −1.1 + 6.3i across c and 0.82 + 4.7i along c.", "The remaining notes are on the crystal's structure and ground state.", "The ground state's bands, in r²SCAN+rVV10, touch or overlap only slightly, and that functional can close a real gap.", "Spin–orbit coupling takes the ground state's density of states at the Fermi level from 0.02 to 0.07 per eV per atom."]}, "run_times": {"this_property": ["r²SCAN+rVV10 single point with independent-particle optics (12 atoms, 144 k-points, 111 empty bands): 49 min on 4 vCPUs (Intel Xeon)."]}}